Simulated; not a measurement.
{"material": "amorphous Sb₁₂In₁₁Te₇₇", "family": "selector and phase-change alloys", "design": {"base": "Te", "second": "Sb", "second_percent": 12, "third": "In", "third_percent": 11, "fourth": null, "fourth_percent": 0}, "nominal_atomic_percent": {"In": 11.0, "Sb": 12.0, "Te": 77.0}, "method": "One cell of this glass. A learned potential (a NEP) made a melt of about 100 atoms at 1400 K. The DFT code then cooled it on r²SCAN+rVV10's own forces, from 1200 to 300 K at 14 K/ps under 0.3 GPa, at Γ, with large-core PAW datasets, a cutoff of 300 eV, a smearing of 0.15 eV, steps of 12 fs and a loose convergence of the electrons. It then relaxed the atoms and the volume at 0 K, with its usual datasets. One cell's values scatter about the glass's. The load was chosen to bring six trial glasses near their measured densities when a learned potential cooled them. So fast a quench leaves more disorder than a real glass has, and the composition may really crystallise or unmix. The DFT code calculated the cells in r²SCAN+rVV10 at Γ, without spin. A cell counts as relaxed if no force is over 0.15 eV/Å. A learned potential proposes how the ions follow a strain or a field, and directions in which it slides are pinned. That can leave one cell's modulus a fifth too high. The moduli are Voigt's averages, an upper bound. Neighbours are counted within 0.4 Å of the sum of their covalent radii but not across four-membered rings, and their means are over the atoms. The mean bond length averages each kind of bond's median. The formation energy is from the elements' crystals, in the same build and at the same cutoff but on their own k-meshes, with no correction. The electrons' responses are plain r²SCAN's. ε∞ and the Born charges are by perturbation theory, on a shifted 2×2×2 mesh. The spectrum is the DFT code's, of independent electrons on a 2×2×2 mesh, with the empty bands raised by HSE06's shift. Tauc's line is fitted where α is 100,000 to 400,000 per cm. The index is at 1550 nm, from that spectrum alone. The index leaves out the defects' absorption, below the Tauc gap or under 0.25 eV in r²SCAN. From that cut up to the foot of the range of Tauc's fit, or to 0.2 eV above the cut if that is higher, ε₂ is capped by a curve of Tauc's form, (1 − cut/E)², which is scaled to meet the spectrum there, so that ε₂ falls to zero with no step. That shape is a choice. The cut, and the share of ε₂ that the cap keeps, are the whole glass's. A nearly gapless cell's index can be a fifth from the others'. The gap between a cell's HSE06 levels is left out where its gap at Γ in r²SCAN+rVV10 is under 0.25 eV, as such a cell may have a lower state with spin.", "check_against_measurements": "None of these values has been checked against measurements.", "atoms_in_the_cell": {"In": 11, "Sb": 11, "Te": 75}, "density_g_per_cm3": 5.755, "youngs_modulus_gpa": null, "mean_coordination": 2.701, "mean_bond_length_angstrom": 2.86, "formation_energy_ev_per_atom": -0.039, "refractive_index": 4.282, "tauc_gap_ev": 0.856, "bulk_modulus_gpa": null, "shear_modulus_gpa": null, "hse06_gap_between_levels_at_gamma_ev": null, "failures": ["It gave no response to a field. Its gap in r²SCAN is under 0.25 eV, at Γ or on a 2×2×2 mesh, which is too narrow for a response to a field."], "structure_relaxed_by_dft": {"cubic_cell_side_angstrom": 15.2, "positions_angstrom": {"In": [[10.447, 10.841, 7.136], [4.459, 15.118, 2.55], [13.165, 14.352, 6.559], [5.666, 4.056, 8.382], [11.033, 0.155, 3.379], [7.127, 1.41, 5.724], [7.706, 13.216, 4.57], [0.547, 8.049, 5.045], [4.071, 7.662, 2.449], [12.71, 12.262, 0.636], [6.794, 2.693, 11.993]], "Sb": [[1.545, 13.642, 0.083], [8.981, 5.485, 13.968], [0.738, 9.703, 0.396], [10.361, 10.719, 10.002], [2.199, 10.294, 9.28], [3.639, 9.664, 13.98], [3.681, 6.856, 6.728], [9.677, 9.613, 14.672], [13.383, 4.51, 8.47], [1.859, 6.007, 14.385], [8.959, 3.995, 3.173]], "Te": [[7.297, 9.369, 5.032], [5.993, 10.927, 0.593], [6.998, 5.474, 12.007], [14.155, 4.856, 12.965], [5.081, 15.06, 6.889], [9.532, 8.232, 6.43], [13.644, 8.284, 14.732], [10.518, 14.14, 12.582], [10.18, 6.42, 2.301], [7.203, 0.657, 2.98], [3.617, 3.829, 6.369], [4.107, 10.476, 2.709], [0.581, 13.825, 7.458], [8.926, 11.096, 3.204], [12.651, 9.021, 10.497], [11.325, 3.791, 5.1], [12.287, 11.983, 5.369], [3.236, 12.908, 9.769], [11.018, 5.337, 9.834], [6.898, 4.001, 0.677], [12.609, 7.888, 7.623], [7.945, 3.799, 6.809], [13.893, 1.891, 9.537], [10.888, 3.47, 11.853], [3.906, 10.058, 6.982], [13.563, 0.332, 12.703], [8.436, 8.744, 9.443], [13.589, 1.079, 4.369], [7.989, 7.483, 0.776], [8.722, 13.695, 8.99], [15.149, 5.635, 10.441], [9.136, 1.591, 10.837], [2.46, 15.175, 13.018], [4.578, 7.088, 14.878], [15.101, 11.144, 7.693], [2.391, 1.067, 4.529], [12.747, 3.536, 0.894], [4.825, 1.937, 10.039], [14.029, 11.44, 10.387], [1.377, 6.817, 2.684], [1.691, 3.692, 3.603], [12.958, 8.03, 4.803], [11.821, 11.659, 13.184], [14.033, 14.848, 0.153], [7.616, 11.644, 7.069], [11.834, 9.298, 1.385], [0.44, 14.589, 3.401], [0.824, 11.631, 13.487], [5.83, 6.096, 3.932], [4.851, 13.391, 0.12], [0.983, 14.241, 10.791], [3.166, 4.003, 12.953], [2.227, 3.641, 10.056], [10.556, 7.641, 12.882], [7.912, 13.455, 13.188], [1.523, 8.133, 12.566], [1.329, 2.635, 7.547], [3.523, 1.8, 0.445], [0.53, 2.38, 13.03], [7.537, 9.068, 12.185], [4.795, 13.208, 4.794], [5.17, 6.723, 9.096], [1.932, 10.571, 5.041], [1.032, 7.165, 7.66], [10.246, 13.31, 1.591], [6.649, 13.167, 10.713], [11.692, 0.736, 8.286], [0.914, 2.717, 1.028], [10.432, 2.204, 1.376], [4.554, 4.0, 2.445], [6.822, 1.54, 14.565], [5.08, 10.203, 11.549], [14.874, 11.406, 2.371], [12.932, 5.252, 3.416], [9.601, 15.025, 5.837]]}}, "notes_on_the_results": {"why_null": "Values of hse06_gap_between_levels_at_gamma_ev that aren't known to be sound are left out. Values of youngs_modulus_gpa, bulk_modulus_gpa and shear_modulus_gpa that aren't known to be sound are left out."}, "run_times": ["melt and quench on a learned NEP in LAMMPS, and an anneal on PET-MAD-S 1.6, of which only 4 hot melts are used here, 6 runs (97 to 103 atoms): 614 to 855 s each on 4 vCPUs (Intel Xeon).", "r²SCAN+rVV10 dynamics in the DFT code, for one of a quench's four stages, 16 runs (97 to 103 atoms): 176 to 284 s each on one H100.", "r²SCAN+rVV10 relaxation, 4 runs (97 to 103 atoms): 105 to 175 s each on 8 vCPUs (AMD EPYC).", "r²SCAN optical spectrum and HSE06 levels in the DFT code, 4 runs (97 to 103 atoms): 242 to 465 s each on 16 vCPUs (Intel Xeon).", "r²SCAN+rVV10 elastic constants in the DFT code, with the ions' moves proposed by the learned potential PET-MAD-S 1.6, 4 runs (97 to 103 atoms): 174 to 476 s each on 16 vCPUs (AMD EPYC, Intel Xeon).", "r²SCAN response to a field in the DFT code, 3 runs (97 to 103 atoms): 26 to 30 s each on one H100.", "r²SCAN+rVV10 force constants in the DFT code, along moves proposed by the learned potential PET-MAD-S 1.6, 3 runs (97 to 103 atoms): 115 to 298 s each on 16 vCPUs (AMD EPYC, Intel Xeon)."]}